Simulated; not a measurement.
{"formula": "Ca2MnRh2", "space_group": "Immm", "property": "magnetocrystalline anisotropy and orbital moments", "method": {"name": "r²SCAN with spin–orbit coupling, in the projected form, by second variation, summed by tetrahedra", "program": "dft", "known_error": "On 20 ferromagnetic metals in our tests, given their measured structures and orders, it had the measured easy direction for 16 and the anisotropy constant within a factor of two for 10, but another order can reverse its sign. r²SCAN has no unique form for spins that can tilt. On 60 random magnets with small cells, in the DFT code but with smearing, older PAW data and coarser k-meshes, the spin–orbit part in its multicollinear form, which we trust less, differed from the projected form's by a median of 21%, and had the other sign for 6. In the projected form, second variation came within 10% of self-consistent runs for 56 of the 58 of those that had both."}, "notes": ["The anisotropy is for 0 K, and includes the dipolar energy. We haven't tested the orbital moments against measurements.", "The remaining notes are on the crystal's structure and ground state.", "r²SCAN can give a metal moments that are too large, or that the real one lacks, and can choose the wrong order."], "values": {"anisotropy_constant_MJ_per_m3": 1.14, "anisotropy_energy_meV_per_magnetic_atom": 0.73, "easy_axis": "c", "hard_axis": "[0.41 1 0]", "direction_is_clear_of_the_k_point_error": true, "orbital_moments_μB": {"spins along c": {"Mn": 0.029}, "spins along [1 −0.21 0]": {"Mn": 0.013}}}, "structure": {"cell": {"a": 4.083, "b": 5.694, "c": 8.862}, "sites": [["Ca", "4i", 0, 0, 0.2979], ["Mn", "2b", 0, 0.5, 0.5], ["Rh", "4g", 0, 0.2643, 0]], "relaxed_in": "r²SCAN", "starting_structure": "a calculated one from the Alexandria database"}, "ground_state": {"method": "r²SCAN", "program": "dft", "energy_above_hull_meV_per_atom": 0, "magnetic_order": "antiferromagnetic"}, "notes_on_the_results": {"notes": ["In the calculated order, spins are opposed in all of the Mn–Mn pairs at 4.08 Å and in half at 5.65 Å. The real crystal's pattern can be another.", "Spin–orbit coupling is added to the collinear state by second variation. In r²SCAN the spin moments within atomic spheres are Mn ±3.89 μB.", "The easiest direction is c. Spins along [1 −0.21 0] cost 0.73 meV per magnetic atom more, and along [0.41 1 0], the hardest, 0.82. The barrier between the first two is K = 1.14 MJ/m³, to within about 0.02 from the k-points and how they are summed. The order has less symmetry than the crystal, and this is for the domain whose spins are reversed by the shortest step along [1 −1 1] and kept by that along [111].", "In meV per magnetic atom, the energy along [1 −0.21 0] less that along c is made of +0.69 from spin–orbit coupling in second variation with smearing, +0.01 from removing the smearing and +0.04 from the dipolar fields between the atoms (without a sample's shape). Half the change in each element's spin–orbit energy is Ca +0.00, Mn +0.30, Rh +0.37. That splits what two elements cause together equally between them, and would add up to the first part if second order were exact.", "Orbital moments are means over a site's atoms, projected on orthogonalised (Löwdin) atomic orbitals, in second variation, and positive where parallel to the atom's spin.", "The dipolar part is summed over the spin density of the run without spin–orbit coupling. It leaves out each atom's field on itself, taking an atom to be all the points that lie nearest to it. With touching spheres as the atoms, it would be +0.05 meV per magnetic atom, in place of +0.04.", "In its projected form, r²SCAN sees the spin density only along the direction that is being tested, so a tilt of the spins away from that direction has no exchange field.", "The finest k-mesh has 1,728 points. The directions' energies are summed on it by tetrahedra, which have no smearing but converge more slowly with the k-mesh. The density, the spin and orbital moments and the elements' shares have a Gaussian smearing of 0.1 eV. The PAW data and the cutoff, of 528 eV, are the defaults of the DFT code."]}, "run_times": {"this_property": ["r²SCAN single point (10 atoms, 216 k-points, spin-polarised): 42 s on 8 vCPUs (Intel Xeon).", "NumPy and SciPy, dipolar sum over the spin density: 7 s on 8 vCPUs (Intel Xeon).", "r²SCAN single point with force-theorem magnetic anisotropy, continued from the converged state (10 atoms, 216 k-points, 1,728-point k-mesh for the non-self-consistent bands, spin-polarised): 9.8 min on 8 vCPUs (Intel Xeon).", "Together these used 85 vCPU-minutes."]}}